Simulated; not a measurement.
{"formula": "Hf4ZnIn2", "space_group": "Cmmm", "property": "plasma frequency and Fermi velocity", "method": {"name": "r²SCAN", "program": "The DFT code and BoltzTraP2 26.3.1", "known_error": "In our tests on 28 metals, its plasma frequencies missed the measured ones by 13% in the median and were mostly too high, most of all in the magnets Fe and FeSn, at 1.7 and 2.6 times the measured."}, "notes": ["BoltzTraP2 interpolated the bands from 2415 irreducible k-points. The sums over the Fermi surface are at 300 K, without spin–orbit coupling. The plasma frequency is Drude's, unscreened. All electrons are taken to have one mean free path λ, which isn't calculated. Correlations that make electrons heavier are left out."], "values": {"plasma_frequency_eV": 3.61, "rms_fermi_velocity_1e5_m_per_s": 4.29, "resistivity_times_mean_free_path_1e-16_ohm_m2": 17.5, "lowest_plasma_frequency_eV": 1.88, "highest_plasma_frequency_eV": 4.62, "resistivity_times_mean_free_path_along_best_axis_1e-16_ohm_m2": 10.7, "resistivity_times_mean_free_path_along_worst_axis_1e-16_ohm_m2": 56.7}, "structure": {"cell": {"a": 3.164, "b": 29.895, "c": 3.189}, "sites": [["Hf", "4i", 0, 0.1308, 0], ["Hf", "4j", 0, 0.4399, 0.5], ["Zn", "2a", 0, 0, 0], ["In", "4j", 0, 0.2935, 0.5]], "relaxed_in": "r²SCAN", "starting_structure": "a calculated one from the Alexandria database"}, "ground_state": {"method": "r²SCAN", "program": "dft", "energy_above_hull_meV_per_atom": 69, "magnetic_order": "none"}, "notes_on_the_results": {"notes": ["The plasma frequency is 4.62 eV along c, 3.78 along a and 1.88 along b, with a root mean square of 3.61. On their own k-mesh, these sums have 0.58 states per eV and atom at the Fermi level.", "The resistivity times λ is 10.7 × 10⁻¹⁶ Ω m² along c, 16.5 along a and 56.7 along b, with a harmonic mean of 17.5."]}, "run_times": {"this_property": ["r²SCAN single point with band energies, 5 runs (7 atoms, 560 k-points): from 14 s (bands at 128 k-points) to 76 s (bands at 2,415 k-points) on 16 vCPUs (Intel Xeon), summing to 2.6 min.", "BoltzTraP2, band interpolation and Boltzmann transport, 3 runs (7 atoms, 5 bands): from 4 s (128 irreducible k-points) to 32 s (2,415 irreducible k-points) on 4 vCPUs (AMD EPYC), summing to 41 s.", "Together these used 44 vCPU-minutes."]}}